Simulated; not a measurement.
{"material": "amorphous Zr₀.₇La₀.₃O₁.₁₃N₀.₄₈ on 4H-SiC", "family": "amorphous insulators on GaN and silicon carbide", "design": {"channel": "4H-SiC", "host": "Zr", "guest": "La", "share": 0.3, "nitrogen": 0.3}, "what": "one periodic stack of amorphous Zr₀.₇La₀.₃O₁.₁₃N₀.₄₈ and 4H-SiC(0001), with two interfaces", "formula": "La11Zr26C120H24N21O49Si120", "method": "Quenched from the melt with the learned potential PET-MAD, and partly relaxed in r²SCAN with the channel's inner planes held. The barriers use this stack's line-up, HSE06 edges for the channel, and dielectric-dependent PBE0 edges for the vibrating glass. The channel is two mirrored halves, whose backs are capped with hydrogen and face each other across a gap.", "check_against_measurements": {"summary": "Barriers for holes were compared with 18 photoemission values from three groups, mostly of simple oxides on GaN. A change of insulator within one group's values was 0.63 eV off, against 1.03 eV for predicting no change, but among the metal oxides alone it was hardly better than predicting no change. Barriers for electrons failed the same check (1.6 eV off, no better than no change), and oxynitrides, the interface's own dipole and the other properties are unchecked.", "properties": {"barrier for holes": {"bar": "missed, with an error in a change of 0.63 eV, where 0.5 was allowed and predicting no change gives 1.03", "least_change_taken_as_resolved": "0.65 eV"}}, "failed": {"barrier for electrons": "an error in a change of 1.63 eV, against a bar of 0.50 and 1.60 for predicting no change"}}, "known_limit": "Against 12 measured cases on GaN and SiC, ten of this method's conduction edges were within about 0.8 eV, as often high as low. MgO's was about 3 eV too low, and that of an oxide of Al and Ti 1.5 eV too high. So a change in the barrier for electrons between insulators was no better than predicting none.", "caveats": ["By our own rule, a cell is partly crystallised if its cations' strongest Bragg peak is over half a perfect crystal's. Glassy ones have 0.15 to 0.4 of it, and some lie between.", "The hybrid's gaps of these glasses can miss those of real films by about 2 eV either way. Silica's is 9.9 eV against a measured 8.9 (Afanas'ev and Stesmans, 2000), and MgO's barriers on GaN are 2.3 eV for holes and 0.1 for electrons, against a measured 1.2 and 2.8 (Supardan and colleagues, 2019)."], "quench_ps": 13.8, "partly_crystallised": false, "strongest_bragg_peak_of_the_cations": 0.41, "barriers_ev": {"electrons": -0.683, "holes": 1.422}, "r2scan_gap_at_one_k_point_ev": 2.05, "largest_force_left_ev_angstrom": 0.039, "structure_from_learned_potential": {"lattice_angstrom": [[9.228, 5.328, 0.0], [-9.228, 5.328, 0.0], [0.0, 0.0, 44.972]], "sites_fractional": [["Si", 0.0028, 0.5036, 0.6068], ["Si", 0.1683, 0.8313, 0.6081], ["Si", 0.0029, 0.0021, 0.6118], ["Si", 0.168, 0.3373, 0.6093], ["Si", 0.3381, 0.6711, 0.608], ["Si", 0.3294, 0.1643, 0.6089], ["Si", 0.4982, 0.4986, 0.6096], ["Si", 0.6644, 0.8356, 0.6112], ["Si", 0.5004, 0.0089, 0.6107], ["Si", 0.6708, 0.3391, 0.6081], ["Si", 0.8346, 0.6724, 0.61], ["Si", 0.8355, 0.1721, 0.6112], ["C", 0.1693, 0.6668, 0.5938], ["C", 0.333, 0.0013, 0.5949], ["C", 0.1657, 0.1685, 0.5959], ["C", 0.3348, 0.5014, 0.595], ["C", 0.5029, 0.8412, 0.5958], ["C", 0.4994, 0.3326, 0.5959], ["C", 0.6653, 0.6683, 0.5963], ["C", 0.8346, 0.0024, 0.5975], ["C", 0.6699, 0.1716, 0.5956], ["C", 0.8356, 0.506, 0.5952], ["C", 0.0014, 0.8365, 0.5958], ["C", 0.0004, 0.335, 0.5952], ["Si", 0.1672, 0.6666, 0.5526], ["Si", 0.3335, 0.0002, 0.5533], ["Si", 0.1659, 0.1664, 0.5537], ["Si", 0.3335, 0.5, 0.5533], ["Si", 0.501, 0.8353, 0.5538], ["Si", 0.4996, 0.3329, 0.5535], ["Si", 0.6663, 0.6674, 0.5539], ["Si", 0.8334, 0.0003, 0.5545], ["Si", 0.6673, 0.167, 0.5536], ["Si", 0.8336, 0.5013, 0.5531], ["Si", 0.9999, 0.8343, 0.5537], ["Si", 0.9998, 0.333, 0.5533], ["C", 0.1667, 0.5, 0.5395], ["C", 0.3333, 0.8333, 0.5395], ["C", 0.1667, 1.0, 0.5395], ["C", 0.3333, 0.3333, 0.5395], ["C", 0.5, 0.6667, 0.5395], ["C", 0.5, 0.1667, 0.5395], ["C", 0.6667, 0.5, 0.5395], ["C", 0.8333, 0.8333, 0.5395], ["C", 0.6667, 1.0, 0.5395], ["C", 0.8333, 0.3333, 0.5395], ["C", 0.0, 0.6667, 0.5395], ["C", 0.0, 0.1667, 0.5395], ["Si", 0.1667, 0.5, 0.4974], ["Si", 0.3333, 0.8333, 0.4974], ["Si", 0.1667, 1.0, 0.4974], ["Si", 0.3333, 0.3333, 0.4974], ["Si", 0.5, 0.6667, 0.4974], ["Si", 0.5, 0.1667, 0.4974], ["Si", 0.6667, 0.5, 0.4974], ["Si", 0.8333, 0.8333, 0.4974], ["Si", 0.6667, 1.0, 0.4974], ["Si", 0.8333, 0.3333, 0.4974], ["Si", 0.0, 0.6667, 0.4974], ["Si", 0.0, 0.1667, 0.4974], ["C", 0.1667, 0.6667, 0.4834], ["C", 0.3333, 0.0, 0.4834], ["C", 0.1667, 0.1667, 0.4834], ["C", 0.3333, 0.5, 0.4834], ["C", 0.5, 0.8333, 0.4834], ["C", 0.5, 0.3333, 0.4834], ["C", 0.6667, 0.6667, 0.4834], ["C", 0.8333, 0.0, 0.4834], ["C", 0.6667, 0.1667, 0.4834], ["C", 0.8333, 0.5, 0.4834], ["C", 0.0, 0.8333, 0.4834], ["C", 0.0, 0.3333, 0.4834], ["Si", 0.1667, 0.6667, 0.4414], ["Si", 0.3333, 0.0, 0.4414], ["Si", 0.1667, 0.1667, 0.4414], ["Si", 0.3333, 0.5, 0.4414], ["Si", 0.5, 0.8333, 0.4414], ["Si", 0.5, 0.3333, 0.4414], ["Si", 0.6667, 0.6667, 0.4414], ["Si", 0.8333, 0.0, 0.4414], ["Si", 0.6667, 0.1667, 0.4414], ["Si", 0.8333, 0.5, 0.4414], ["Si", 0.0, 0.8333, 0.4414], ["Si", 0.0, 0.3333, 0.4414], ["C", 1.0, 0.5, 0.4275], ["C", 0.1667, 0.8333, 0.4275], ["C", 0.0, 0.0, 0.4275], ["C", 0.1667, 0.3333, 0.4275], ["C", 0.3333, 0.6667, 0.4275], ["C", 0.3333, 0.1667, 0.4275], ["C", 0.5, 0.5, 0.4275], ["C", 0.6667, 0.8333, 0.4275], ["C", 0.5, 1.0, 0.4275], ["C", 0.6667, 0.3333, 0.4275], ["C", 0.8333, 0.6667, 0.4275], ["C", 0.8333, 0.1667, 0.4275], ["Si", 1.0, 0.5, 0.3854], ["Si", 0.1667, 0.8333, 0.3854], ["Si", 0.0, 0.0, 0.3854], ["Si", 0.1667, 0.3333, 0.3854], ["Si", 0.3333, 0.6667, 0.3854], ["Si", 0.3333, 0.1667, 0.3854], ["Si", 0.5, 0.5, 0.3854], ["Si", 0.6667, 0.8333, 0.3854], ["Si", 0.5, 1.0, 0.3854], ["Si", 0.6667, 0.3333, 0.3854], ["Si", 0.8333, 0.6667, 0.3854], ["Si", 0.8333, 0.1667, 0.3854], ["C", 0.1667, 0.6667, 0.3714], ["C", 0.3333, 0.0, 0.3714], ["C", 0.1667, 0.1667, 0.3714], ["C", 0.3333, 0.5, 0.3714], ["C", 0.5, 0.8333, 0.3714], ["C", 0.5, 0.3333, 0.3714], ["C", 0.6667, 0.6667, 0.3714], ["C", 0.8333, 0.0, 0.3714], ["C", 0.6667, 0.1667, 0.3714], ["C", 0.8333, 0.5, 0.3714], ["C", 0.0, 0.8333, 0.3714], ["C", 0.0, 0.3333, 0.3714], ["H", 0.1667, 0.6667, 0.3476], ["H", 0.3333, 0.0, 0.3476], ["H", 0.1667, 0.1667, 0.3476], ["H", 0.3333, 0.5, 0.3476], ["H", 0.5, 0.8333, 0.3476], ["H", 0.5, 0.3333, 0.3476], ["H", 0.6667, 0.6667, 0.3476], ["H", 0.8333, 0.0, 0.3476], ["H", 0.6667, 0.1667, 0.3476], ["H", 0.8333, 0.5, 0.3476], ["H", 0.0, 0.8333, 0.3476], ["H", 0.0, 0.3333, 0.3476], ["Si", 0.0019, 0.5044, 0.0021], ["Si", 0.1687, 0.8382, 0.0008], ["Si", 0.0032, 0.0055, 0.9982], ["Si", 0.1698, 0.3354, 0.9985], ["Si", 0.3296, 0.6643, 0.0029], ["Si", 0.3387, 0.1714, 0.9973], ["Si", 0.5017, 0.5036, 0.9983], ["Si", 0.6676, 0.8366, 0.999], ["Si", 0.4954, 0.992, 0.9999], ["Si", 0.6675, 0.3369, 0.0007], ["Si", 0.8357, 0.6717, 0.9998], ["Si", 0.8286, 0.1665, 0.9997], ["C", 0.1658, 0.671, 0.0155], ["C", 0.3348, 0.0034, 0.0134], ["C", 0.1701, 0.169, 0.0127], ["C", 0.3344, 0.4991, 0.0142], ["C", 0.5002, 0.8315, 0.0148], ["C", 0.5011, 0.3369, 0.0133], ["C", 0.6684, 0.6694, 0.0131], ["C", 0.8351, 0.0032, 0.0132], ["C", 0.6624, 0.1656, 0.0134], ["C", 0.8338, 0.5039, 0.0142], ["C", 0.0007, 0.8371, 0.0135], ["C", 0.9998, 0.334, 0.0132], ["Si", 0.1664, 0.6677, 0.0568], ["Si", 0.3337, 0.0011, 0.0557], ["Si", 0.1675, 0.1671, 0.0551], ["Si", 0.3338, 0.4991, 0.0559], ["Si", 0.5005, 0.8333, 0.0563], ["Si", 0.4995, 0.3337, 0.0555], ["Si", 0.6668, 0.667, 0.0555], ["Si", 0.834, 0.0007, 0.0555], ["Si", 0.6656, 0.1662, 0.0558], ["Si", 0.8331, 0.5009, 0.0562], ["Si", 0.9999, 0.8342, 0.0558], ["Si", 0.0002, 0.3329, 0.0556], ["C", 0.1667, 0.5, 0.0699], ["C", 0.3333, 0.8333, 0.0699], ["C", 0.1667, 1.0, 0.0699], ["C", 0.3333, 0.3333, 0.0699], ["C", 0.5, 0.6667, 0.0699], ["C", 0.5, 0.1667, 0.0699], ["C", 0.6667, 0.5, 0.0699], ["C", 0.8333, 0.8333, 0.0699], ["C", 0.6667, 1.0, 0.0699], ["C", 0.8333, 0.3333, 0.0699], ["C", 0.0, 0.6667, 0.0699], ["C", 0.0, 0.1667, 0.0699], ["Si", 0.1667, 0.5, 0.112], ["Si", 0.3333, 0.8333, 0.112], ["Si", 0.1667, 1.0, 0.112], ["Si", 0.3333, 0.3333, 0.112], ["Si", 0.5, 0.6667, 0.112], ["Si", 0.5, 0.1667, 0.112], ["Si", 0.6667, 0.5, 0.112], ["Si", 0.8333, 0.8333, 0.112], ["Si", 0.6667, 1.0, 0.112], ["Si", 0.8333, 0.3333, 0.112], ["Si", 0.0, 0.6667, 0.112], ["Si", 0.0, 0.1667, 0.112], ["C", 0.1667, 0.6667, 0.126], ["C", 0.3333, 0.0, 0.126], ["C", 0.1667, 0.1667, 0.126], ["C", 0.3333, 0.5, 0.126], ["C", 0.5, 0.8333, 0.126], ["C", 0.5, 0.3333, 0.126], ["C", 0.6667, 0.6667, 0.126], ["C", 0.8333, 0.0, 0.126], ["C", 0.6667, 0.1667, 0.126], ["C", 0.8333, 0.5, 0.126], ["C", 0.0, 0.8333, 0.126], ["C", 0.0, 0.3333, 0.126], ["Si", 0.1667, 0.6667, 0.168], ["Si", 0.3333, 0.0, 0.168], ["Si", 0.1667, 0.1667, 0.168], ["Si", 0.3333, 0.5, 0.168], ["Si", 0.5, 0.8333, 0.168], ["Si", 0.5, 0.3333, 0.168], ["Si", 0.6667, 0.6667, 0.168], ["Si", 0.8333, 0.0, 0.168], ["Si", 0.6667, 0.1667, 0.168], ["Si", 0.8333, 0.5, 0.168], ["Si", 0.0, 0.8333, 0.168], ["Si", 0.0, 0.3333, 0.168], ["C", 1.0, 0.5, 0.1818], ["C", 0.1667, 0.8333, 0.1818], ["C", 0.0, 0.0, 0.1818], ["C", 0.1667, 0.3333, 0.1818], ["C", 0.3333, 0.6667, 0.1818], ["C", 0.3333, 0.1667, 0.1818], ["C", 0.5, 0.5, 0.1818], ["C", 0.6667, 0.8333, 0.1818], ["C", 0.5, 1.0, 0.1818], ["C", 0.6667, 0.3333, 0.1818], ["C", 0.8333, 0.6667, 0.1818], ["C", 0.8333, 0.1667, 0.1818], ["Si", 1.0, 0.5, 0.2239], ["Si", 0.1667, 0.8333, 0.2239], ["Si", 0.0, 0.0, 0.2239], ["Si", 0.1667, 0.3333, 0.2239], ["Si", 0.3333, 0.6667, 0.2239], ["Si", 0.3333, 0.1667, 0.2239], ["Si", 0.5, 0.5, 0.2239], ["Si", 0.6667, 0.8333, 0.2239], ["Si", 0.5, 1.0, 0.2239], ["Si", 0.6667, 0.3333, 0.2239], ["Si", 0.8333, 0.6667, 0.2239], ["Si", 0.8333, 0.1667, 0.2239], ["C", 0.1667, 0.6667, 0.238], ["C", 0.3333, 0.0, 0.238], ["C", 0.1667, 0.1667, 0.238], ["C", 0.3333, 0.5, 0.238], ["C", 0.5, 0.8333, 0.238], ["C", 0.5, 0.3333, 0.238], ["C", 0.6667, 0.6667, 0.238], ["C", 0.8333, 0.0, 0.238], ["C", 0.6667, 0.1667, 0.238], ["C", 0.8333, 0.5, 0.238], ["C", 0.0, 0.8333, 0.238], ["C", 0.0, 0.3333, 0.238], ["H", 0.1667, 0.6667, 0.2618], ["H", 0.3333, 0.0, 0.2618], ["H", 0.1667, 0.1667, 0.2618], ["H", 0.3333, 0.5, 0.2618], ["H", 0.5, 0.8333, 0.2618], ["H", 0.5, 0.3333, 0.2618], ["H", 0.6667, 0.6667, 0.2618], ["H", 0.8333, 0.0, 0.2618], ["H", 0.6667, 0.1667, 0.2618], ["H", 0.8333, 0.5, 0.2618], ["H", 0.0, 0.8333, 0.2618], ["H", 0.0, 0.3333, 0.2618], ["La", 0.2253, 0.801, 0.8704], ["Zr", 0.4756, 0.6301, 0.6734], ["O", 0.7803, 0.4739, 0.8162], ["N", 0.1713, 0.8137, 0.6454], ["O", 0.6752, 0.3492, 0.9639], ["La", 0.3169, 0.1969, 0.7395], ["O", 0.1941, 0.6694, 0.9123], ["O", 0.1663, 0.8433, 0.9635], ["O", 0.1402, 0.614, 0.7515], ["Zr", 0.0213, 0.1862, 0.6746], ["O", 0.8641, 0.5006, 0.916], ["O", 0.8361, 0.0188, 0.6994], ["N", 0.1804, 0.7816, 0.7038], ["O", 0.1955, 0.3996, 0.8127], ["Zr", 0.7016, 0.4682, 0.7347], ["O", 0.8332, 0.6844, 0.6465], ["O", 0.5526, 0.9176, 0.7149], ["O", 0.5153, 0.338, 0.7772], ["O", 0.8425, 0.7678, 0.845], ["O", 0.2005, 0.1433, 0.7905], ["N", 0.5516, 0.3527, 0.8988], ["O", 0.8714, 0.0101, 0.7723], ["N", 0.5106, 0.0408, 0.6484], ["Zr", 0.4923, 0.9116, 0.8076], ["O", 0.1739, 0.9787, 0.8476], ["O", 0.8121, 0.1695, 0.9632], ["O", 0.0042, 0.5148, 0.9657], ["O", 0.0025, 0.5056, 0.6442], ["Zr", 0.1788, 0.4413, 0.732], ["La", 0.5704, 0.5936, 0.8656], ["Zr", 0.0275, 0.1676, 0.7968], ["Zr", 0.3758, 0.1934, 0.8725], ["O", 0.4828, 0.9662, 0.9637], ["Zr", 0.9899, 0.9438, 0.8687], ["O", 0.682, 0.3554, 0.6453], ["Zr", 0.4022, 0.4199, 0.8002], ["N", 0.6721, 0.8419, 0.961], ["O", 0.1606, 0.3338, 0.6457], ["La", 0.672, 0.8034, 0.7476], ["N", 0.3479, 0.6708, 0.6457], ["La", 0.8153, 0.4204, 0.8676], ["N", 0.7945, 0.6625, 0.7571], ["La", 0.8036, 0.1683, 0.7403], ["O", 0.06, 0.5204, 0.8545], ["O", 0.2732, 0.7847, 0.8178], ["La", 0.4521, 0.7276, 0.9327], ["O", 0.654, 0.6895, 0.7028], ["La", 0.9814, 0.3302, 0.9348], ["N", 0.657, 0.8323, 0.6506], ["Zr", 0.1755, 0.0168, 0.9342], ["Zr", 0.8075, 0.6626, 0.8032], ["O", 0.677, 0.2103, 0.6969], ["N", 0.3184, 0.6133, 0.7057], ["O", 0.7492, 0.2217, 0.8348], ["N", 0.3478, 0.1741, 0.9584], ["La", 0.574, 0.1466, 0.9316], ["Zr", 0.7752, 0.0747, 0.861], ["Zr", 0.672, 0.4998, 0.9338], ["Zr", 0.3338, 0.3512, 0.9342], ["O", 0.1582, 0.2492, 0.7118], ["O", 0.0248, 0.7555, 0.7948], ["La", 0.1757, 0.3645, 0.8634], ["Zr", 0.8475, 0.3773, 0.6749], ["O", 0.3486, 0.0759, 0.7003], ["O", 0.994, 0.8719, 0.7077], ["O", 0.4565, 0.7831, 0.7708], ["O", 0.0149, 0.3152, 0.7681], ["O", 0.59, 0.8954, 0.8455], ["N", 0.5085, 0.5046, 0.9595], ["Zr", 0.6502, 0.0092, 0.6732], ["O", 0.6915, 0.6722, 0.9096], ["N", 0.8415, 0.1859, 0.6502], ["O", 0.5849, 0.6128, 0.8084], ["N", 0.2062, 0.1743, 0.8983], ["O", 0.4889, 0.488, 0.6463], ["O", 0.5238, 0.3595, 0.7084], ["Zr", 0.3469, 0.8064, 0.7327], ["N", 0.0097, 0.0, 0.9596], ["Zr", 0.1821, 0.6506, 0.6704], ["O", 0.3072, 0.6517, 0.9674], ["Zr", 0.5003, 0.216, 0.6725], ["O", 0.8327, 0.9659, 0.8943], ["N", 0.3936, 0.362, 0.8448], ["Zr", 0.8272, 0.8586, 0.935], ["O", 0.8436, 0.6773, 0.9616], ["O", 0.7933, 0.2133, 0.8941], ["N", 0.2479, 0.9242, 0.7567], ["O", 0.6444, 0.0777, 0.7811], ["La", 0.077, 0.5434, 0.8009], ["Zr", 0.6336, 0.2495, 0.7989], ["O", 0.3628, 0.5132, 0.8992], ["Zr", 0.0446, 0.7607, 0.7394], ["N", 0.0366, 0.8355, 0.9042], ["Zr", 0.17, 0.9457, 0.6756], ["N", 0.0108, 0.0034, 0.6512], ["O", 0.8623, 0.5311, 0.7056], ["N", 0.9684, 0.1175, 0.842], ["O", 0.9969, 0.3612, 0.7009], ["N", 0.4417, 0.0777, 0.816], ["O", 0.3276, 0.4287, 0.7576], ["Zr", 0.2261, 0.9602, 0.8012], ["O", 0.7576, 0.3472, 0.7595], ["Zr", 0.0385, 0.677, 0.9345], ["Zr", 0.8283, 0.8245, 0.6757], ["O", 0.3213, 0.1533, 0.6459], ["O", 0.3807, 0.0205, 0.8963], ["N", 0.1764, 0.3384, 0.9602]]}, "structure_after_r2scan": {"lattice_angstrom": [[9.228, 5.328, 0.0], [-9.228, 5.328, 0.0], [0.0, 0.0, 44.972]], "sites_fractional": [["Si", 0.0011, 0.5, 0.6068], ["Si", 0.167, 0.8284, 0.608], ["Si", 0.0021, 0.9985, 0.6116], ["Si", 0.167, 0.334, 0.6091], ["Si", 0.3376, 0.6679, 0.608], ["Si", 0.3287, 0.1615, 0.6087], ["Si", 0.4974, 0.4956, 0.6094], ["Si", 0.6634, 0.8317, 0.6111], ["Si", 0.4992, 0.005, 0.6105], ["Si", 0.6694, 0.3357, 0.6082], ["Si", 0.8334, 0.6688, 0.6099], ["Si", 0.8343, 0.1686, 0.611], ["C", 0.1681, 0.6637, 0.594], ["C", 0.3319, 0.9986, 0.5949], ["C", 0.1652, 0.1659, 0.5958], ["C", 0.3338, 0.4984, 0.5949], ["C", 0.5021, 0.838, 0.5957], ["C", 0.4988, 0.33, 0.5959], ["C", 0.6645, 0.6652, 0.5962], ["C", 0.8338, 0.9993, 0.5975], ["C", 0.6687, 0.1687, 0.5956], ["C", 0.8344, 0.5028, 0.5953], ["C", 0.0003, 0.8332, 0.5957], ["C", 0.9997, 0.3325, 0.5952], ["Si", 0.1671, 0.666, 0.5527], ["Si", 0.3333, 0.9997, 0.5533], ["Si", 0.1659, 0.1659, 0.5536], ["Si", 0.3333, 0.4995, 0.5533], ["Si", 0.5008, 0.8347, 0.5537], ["Si", 0.4995, 0.3324, 0.5535], ["Si", 0.6661, 0.6668, 0.5539], ["Si", 0.8333, 0.9997, 0.5545], ["Si", 0.6671, 0.1666, 0.5536], ["Si", 0.8334, 0.5007, 0.5532], ["Si", 0.9998, 0.8338, 0.5537], ["Si", 0.9996, 0.3326, 0.5533], ["C", 0.1667, 0.5, 0.5395], ["C", 0.3333, 0.8333, 0.5395], ["C", 0.1667, 1.0, 0.5395], ["C", 0.3333, 0.3333, 0.5395], ["C", 0.5, 0.6667, 0.5395], ["C", 0.5, 0.1667, 0.5395], ["C", 0.6667, 0.5, 0.5395], ["C", 0.8333, 0.8333, 0.5395], ["C", 0.6667, 1.0, 0.5395], ["C", 0.8333, 0.3333, 0.5395], ["C", 0.0, 0.6667, 0.5395], ["C", 0.0, 0.1667, 0.5395], ["Si", 0.1667, 0.5, 0.4974], ["Si", 0.3333, 0.8333, 0.4974], ["Si", 0.1667, 1.0, 0.4974], ["Si", 0.3333, 0.3333, 0.4974], ["Si", 0.5, 0.6667, 0.4974], ["Si", 0.5, 0.1667, 0.4974], ["Si", 0.6667, 0.5, 0.4974], ["Si", 0.8333, 0.8333, 0.4974], ["Si", 0.6667, 1.0, 0.4974], ["Si", 0.8333, 0.3333, 0.4974], ["Si", 0.0, 0.6667, 0.4974], ["Si", 0.0, 0.1667, 0.4974], ["C", 0.1667, 0.6667, 0.4834], ["C", 0.3333, 0.0, 0.4834], ["C", 0.1667, 0.1667, 0.4834], ["C", 0.3333, 0.5, 0.4834], ["C", 0.5, 0.8333, 0.4834], ["C", 0.5, 0.3333, 0.4834], ["C", 0.6667, 0.6667, 0.4834], ["C", 0.8333, 0.0, 0.4834], ["C", 0.6667, 0.1667, 0.4834], ["C", 0.8333, 0.5, 0.4834], ["C", 0.0, 0.8333, 0.4834], ["C", 0.0, 0.3333, 0.4834], ["Si", 0.1667, 0.6667, 0.4414], ["Si", 0.3333, 0.0, 0.4414], ["Si", 0.1667, 0.1667, 0.4414], ["Si", 0.3333, 0.5, 0.4414], ["Si", 0.5, 0.8333, 0.4414], ["Si", 0.5, 0.3333, 0.4414], ["Si", 0.6667, 0.6667, 0.4414], ["Si", 0.8333, 0.0, 0.4414], ["Si", 0.6667, 0.1667, 0.4414], ["Si", 0.8333, 0.5, 0.4414], ["Si", 0.0, 0.8333, 0.4414], ["Si", 0.0, 0.3333, 0.4414], ["C", 1.0, 0.5, 0.4275], ["C", 0.1667, 0.8333, 0.4275], ["C", 0.0, 0.0, 0.4275], ["C", 0.1667, 0.3333, 0.4275], ["C", 0.3333, 0.6667, 0.4275], ["C", 0.3333, 0.1667, 0.4275], ["C", 0.5, 0.5, 0.4275], ["C", 0.6667, 0.8333, 0.4275], ["C", 0.5, 1.0, 0.4275], ["C", 0.6667, 0.3333, 0.4275], ["C", 0.8333, 0.6667, 0.4275], ["C", 0.8333, 0.1667, 0.4275], ["Si", 1.0, 0.5, 0.3854], ["Si", 0.1667, 0.8333, 0.3854], ["Si", 0.0, 0.0, 0.3854], ["Si", 0.1667, 0.3333, 0.3854], ["Si", 0.3333, 0.6667, 0.3854], ["Si", 0.3333, 0.1667, 0.3854], ["Si", 0.5, 0.5, 0.3854], ["Si", 0.6667, 0.8333, 0.3854], ["Si", 0.5, 1.0, 0.3854], ["Si", 0.6667, 0.3333, 0.3854], ["Si", 0.8333, 0.6667, 0.3854], ["Si", 0.8333, 0.1667, 0.3854], ["C", 0.1667, 0.6667, 0.3714], ["C", 0.3333, 0.0, 0.3714], ["C", 0.1667, 0.1667, 0.3714], ["C", 0.3333, 0.5, 0.3714], ["C", 0.5, 0.8333, 0.3714], ["C", 0.5, 0.3333, 0.3714], ["C", 0.6667, 0.6667, 0.3714], ["C", 0.8333, 0.0, 0.3714], ["C", 0.6667, 0.1667, 0.3714], ["C", 0.8333, 0.5, 0.3714], ["C", 0.0, 0.8333, 0.3714], ["C", 0.0, 0.3333, 0.3714], ["H", 0.1667, 0.6667, 0.3476], ["H", 0.3333, 0.0, 0.3476], ["H", 0.1667, 0.1667, 0.3476], ["H", 0.3333, 0.5, 0.3476], ["H", 0.5, 0.8333, 0.3476], ["H", 0.5, 0.3333, 0.3476], ["H", 0.6667, 0.6667, 0.3476], ["H", 0.8333, 0.0, 0.3476], ["H", 0.6667, 0.1667, 0.3476], ["H", 0.8333, 0.5, 0.3476], ["H", 0.0, 0.8333, 0.3476], ["H", 0.0, 0.3333, 0.3476], ["Si", 0.0007, 0.502, 0.0021], ["Si", 0.1672, 0.8354, 0.0012], ["Si", 0.0011, 0.0027, 0.9988], ["Si", 0.1696, 0.3338, 0.9987], ["Si", 0.3293, 0.6637, 0.0027], ["Si", 0.3368, 0.1681, 0.998], ["Si", 0.5006, 0.5009, 0.9985], ["Si", 0.6662, 0.8344, 0.9991], ["Si", 0.4947, 0.9912, 0.0002], ["Si", 0.666, 0.334, 0.0009], ["Si", 0.8345, 0.6688, 0.0001], ["Si", 0.8281, 0.1655, 0.9998], ["C", 0.1651, 0.6688, 0.0154], ["C", 0.3334, 0.0007, 0.0137], ["C", 0.1686, 0.1671, 0.013], ["C", 0.334, 0.4986, 0.0142], ["C", 0.4994, 0.8304, 0.0148], ["C", 0.5, 0.3345, 0.0136], ["C", 0.6675, 0.6675, 0.0131], ["C", 0.8335, 0.0016, 0.0132], ["C", 0.6621, 0.1642, 0.0136], ["C", 0.8328, 0.5013, 0.0142], ["C", 0.9996, 0.8348, 0.0137], ["C", 0.9995, 0.3325, 0.0132], ["Si", 0.1663, 0.6674, 0.0568], ["Si", 0.3334, 0.0005, 0.0558], ["Si", 0.1672, 0.1668, 0.0553], ["Si", 0.3338, 0.499, 0.0559], ["Si", 0.5004, 0.8329, 0.0563], ["Si", 0.4993, 0.3334, 0.0556], ["Si", 0.6665, 0.6666, 0.0555], ["Si", 0.8335, 0.0003, 0.0555], ["Si", 0.6654, 0.1658, 0.0558], ["Si", 0.8329, 0.5005, 0.0562], ["Si", 0.9996, 0.8337, 0.0559], ["Si", 0.0002, 0.3326, 0.0557], ["C", 0.1667, 0.5, 0.0699], ["C", 0.3333, 0.8333, 0.0699], ["C", 0.1667, 1.0, 0.0699], ["C", 0.3333, 0.3333, 0.0699], ["C", 0.5, 0.6667, 0.0699], ["C", 0.5, 0.1667, 0.0699], ["C", 0.6667, 0.5, 0.0699], ["C", 0.8333, 0.8333, 0.0699], ["C", 0.6667, 1.0, 0.0699], ["C", 0.8333, 0.3333, 0.0699], ["C", 0.0, 0.6667, 0.0699], ["C", 0.0, 0.1667, 0.0699], ["Si", 0.1667, 0.5, 0.112], ["Si", 0.3333, 0.8333, 0.112], ["Si", 0.1667, 1.0, 0.112], ["Si", 0.3333, 0.3333, 0.112], ["Si", 0.5, 0.6667, 0.112], ["Si", 0.5, 0.1667, 0.112], ["Si", 0.6667, 0.5, 0.112], ["Si", 0.8333, 0.8333, 0.112], ["Si", 0.6667, 1.0, 0.112], ["Si", 0.8333, 0.3333, 0.112], ["Si", 0.0, 0.6667, 0.112], ["Si", 0.0, 0.1667, 0.112], ["C", 0.1667, 0.6667, 0.126], ["C", 0.3333, 0.0, 0.126], ["C", 0.1667, 0.1667, 0.126], ["C", 0.3333, 0.5, 0.126], ["C", 0.5, 0.8333, 0.126], ["C", 0.5, 0.3333, 0.126], ["C", 0.6667, 0.6667, 0.126], ["C", 0.8333, 0.0, 0.126], ["C", 0.6667, 0.1667, 0.126], ["C", 0.8333, 0.5, 0.126], ["C", 0.0, 0.8333, 0.126], ["C", 0.0, 0.3333, 0.126], ["Si", 0.1667, 0.6667, 0.168], ["Si", 0.3333, 0.0, 0.168], ["Si", 0.1667, 0.1667, 0.168], ["Si", 0.3333, 0.5, 0.168], ["Si", 0.5, 0.8333, 0.168], ["Si", 0.5, 0.3333, 0.168], ["Si", 0.6667, 0.6667, 0.168], ["Si", 0.8333, 0.0, 0.168], ["Si", 0.6667, 0.1667, 0.168], ["Si", 0.8333, 0.5, 0.168], ["Si", 0.0, 0.8333, 0.168], ["Si", 0.0, 0.3333, 0.168], ["C", 1.0, 0.5, 0.1818], ["C", 0.1667, 0.8333, 0.1818], ["C", 0.0, 0.0, 0.1818], ["C", 0.1667, 0.3333, 0.1818], ["C", 0.3333, 0.6667, 0.1818], ["C", 0.3333, 0.1667, 0.1818], ["C", 0.5, 0.5, 0.1818], ["C", 0.6667, 0.8333, 0.1818], ["C", 0.5, 1.0, 0.1818], ["C", 0.6667, 0.3333, 0.1818], ["C", 0.8333, 0.6667, 0.1818], ["C", 0.8333, 0.1667, 0.1818], ["Si", 1.0, 0.5, 0.2239], ["Si", 0.1667, 0.8333, 0.2239], ["Si", 0.0, 0.0, 0.2239], ["Si", 0.1667, 0.3333, 0.2239], ["Si", 0.3333, 0.6667, 0.2239], ["Si", 0.3333, 0.1667, 0.2239], ["Si", 0.5, 0.5, 0.2239], ["Si", 0.6667, 0.8333, 0.2239], ["Si", 0.5, 1.0, 0.2239], ["Si", 0.6667, 0.3333, 0.2239], ["Si", 0.8333, 0.6667, 0.2239], ["Si", 0.8333, 0.1667, 0.2239], ["C", 0.1667, 0.6667, 0.238], ["C", 0.3333, 0.0, 0.238], ["C", 0.1667, 0.1667, 0.238], ["C", 0.3333, 0.5, 0.238], ["C", 0.5, 0.8333, 0.238], ["C", 0.5, 0.3333, 0.238], ["C", 0.6667, 0.6667, 0.238], ["C", 0.8333, 0.0, 0.238], ["C", 0.6667, 0.1667, 0.238], ["C", 0.8333, 0.5, 0.238], ["C", 0.0, 0.8333, 0.238], ["C", 0.0, 0.3333, 0.238], ["H", 0.1667, 0.6667, 0.2618], ["H", 0.3333, 0.0, 0.2618], ["H", 0.1667, 0.1667, 0.2618], ["H", 0.3333, 0.5, 0.2618], ["H", 0.5, 0.8333, 0.2618], ["H", 0.5, 0.3333, 0.2618], ["H", 0.6667, 0.6667, 0.2618], ["H", 0.8333, 0.0, 0.2618], ["H", 0.6667, 0.1667, 0.2618], ["H", 0.8333, 0.5, 0.2618], ["H", 0.0, 0.8333, 0.2618], ["H", 0.0, 0.3333, 0.2618], ["La", 0.2354, 0.7965, 0.8704], ["Zr", 0.473, 0.6225, 0.6732], ["O", 0.7759, 0.4538, 0.816], ["N", 0.1685, 0.8079, 0.6453], ["O", 0.6721, 0.3432, 0.9641], ["La", 0.311, 0.1827, 0.7394], ["O", 0.1881, 0.6581, 0.9119], ["O", 0.1632, 0.839, 0.9638], ["O", 0.1331, 0.5956, 0.7508], ["Zr", 0.0207, 0.1792, 0.6742], ["O", 0.8618, 0.4957, 0.9156], ["O", 0.8346, 0.0112, 0.6985], ["N", 0.1787, 0.7722, 0.7033], ["O", 0.1924, 0.3798, 0.813], ["Zr", 0.6995, 0.4503, 0.7343], ["O", 0.8317, 0.6789, 0.6464], ["O", 0.5496, 0.9073, 0.7152], ["O", 0.5076, 0.3174, 0.7773], ["O", 0.8341, 0.7377, 0.8465], ["O", 0.1909, 0.1195, 0.79], ["N", 0.5487, 0.3434, 0.9002], ["O", 0.8642, 0.9884, 0.7722], ["N", 0.5083, 0.0318, 0.6484], ["Zr", 0.4889, 0.8925, 0.8082], ["O", 0.1666, 0.9584, 0.8478], ["O", 0.8148, 0.17, 0.9631], ["O", 0.0028, 0.511, 0.9657], ["O", 0.9997, 0.4992, 0.6442], ["Zr", 0.1738, 0.4269, 0.7315], ["La", 0.5677, 0.5855, 0.8653], ["Zr", 0.02, 0.1468, 0.7962], ["Zr", 0.3798, 0.1849, 0.8731], ["O", 0.484, 0.9681, 0.964], ["Zr", 0.9814, 0.9204, 0.8684], ["O", 0.6786, 0.348, 0.6455], ["Zr", 0.4001, 0.4047, 0.7997], ["N", 0.6686, 0.8346, 0.9609], ["O", 0.1582, 0.3279, 0.6455], ["La", 0.6618, 0.7785, 0.7491], ["N", 0.3483, 0.667, 0.6457], ["La", 0.8172, 0.4078, 0.8672], ["N", 0.7922, 0.6438, 0.7571], ["La", 0.7969, 0.1489, 0.7398], ["O", 0.0559, 0.4986, 0.854], ["O", 0.2699, 0.7638, 0.8184], ["La", 0.4506, 0.7152, 0.9321], ["O", 0.6508, 0.6815, 0.7027], ["La", 0.9875, 0.3295, 0.9347], ["N", 0.6556, 0.8263, 0.6505], ["Zr", 0.1708, 0.0128, 0.9358], ["Zr", 0.8036, 0.643, 0.8033], ["O", 0.6741, 0.1999, 0.6967], ["N", 0.3144, 0.6016, 0.7055], ["O", 0.7373, 0.1998, 0.8356], ["N", 0.3442, 0.1688, 0.9591], ["La", 0.5833, 0.1417, 0.9316], ["Zr", 0.7693, 0.0569, 0.8612], ["Zr", 0.6716, 0.4936, 0.934], ["Zr", 0.3341, 0.3442, 0.9347], ["O", 0.157, 0.2365, 0.7111], ["O", 0.0194, 0.7366, 0.7964], ["La", 0.1707, 0.345, 0.8633], ["Zr", 0.845, 0.3652, 0.6744], ["O", 0.3444, 0.0639, 0.7001], ["O", 0.9901, 0.8596, 0.7075], ["O", 0.4482, 0.7643, 0.7711], ["O", 0.0101, 0.2961, 0.7679], ["O", 0.5798, 0.8717, 0.8472], ["N", 0.5071, 0.4992, 0.9596], ["Zr", 0.6468, 0.9994, 0.673], ["O", 0.6858, 0.664, 0.9099], ["N", 0.8388, 0.179, 0.65], ["O", 0.5814, 0.6009, 0.8071], ["N", 0.2121, 0.169, 0.8988], ["O", 0.4875, 0.4838, 0.6461], ["O", 0.5208, 0.3465, 0.7085], ["Zr", 0.3438, 0.7929, 0.7329], ["N", 0.0041, 0.9954, 0.9601], ["Zr", 0.1804, 0.6454, 0.6695], ["O", 0.3085, 0.6531, 0.9672], ["Zr", 0.4967, 0.2053, 0.6725], ["O", 0.8289, 0.9505, 0.8941], ["N", 0.3969, 0.3488, 0.8445], ["Zr", 0.824, 0.8512, 0.9354], ["O", 0.8419, 0.6725, 0.9619], ["O", 0.8027, 0.2042, 0.894], ["N", 0.2409, 0.9042, 0.7567], ["O", 0.6401, 0.0569, 0.7814], ["La", 0.076, 0.5268, 0.8008], ["Zr", 0.6283, 0.2286, 0.7988], ["O", 0.3574, 0.5027, 0.8983], ["Zr", 0.0377, 0.7415, 0.7379], ["N", 0.0347, 0.8306, 0.9055], ["Zr", 0.1657, 0.9384, 0.6754], ["N", 0.0088, 0.9962, 0.6511], ["O", 0.865, 0.5203, 0.7063], ["N", 0.9612, 0.0953, 0.8416], ["O", 0.9901, 0.3446, 0.7013], ["N", 0.4356, 0.0561, 0.8157], ["O", 0.3216, 0.413, 0.7575], ["Zr", 0.22, 0.9403, 0.8008], ["O", 0.7489, 0.3253, 0.7593], ["Zr", 0.0374, 0.672, 0.9345], ["Zr", 0.8254, 0.8165, 0.6756], ["O", 0.3205, 0.1478, 0.6459], ["O", 0.4009, 0.0156, 0.8938], ["N", 0.178, 0.335, 0.9602]]}, "definitions": "The barrier for holes is the channel's valence edge less the insulator's, and that for electrons is the insulator's conduction edge less the channel's. By our own rule, the glass's valence edge passes over one filled level for every 20 anions, which in oxides usually puts it 0.2 to 0.7 eV under the highest, and with nitrogen can put it further. Its conduction edge passes over up to as many empty levels that are spread over fewer than ten atoms.", "run_times": ["r²SCAN and HSE06 on the channel's crystal (8 atoms): 8 s on 16 vCPUs (Intel Xeon).", "melt, quench and vibrations of the glass with PET-MAD, 6 runs (97 atoms): 1,765 to 2,330 s each on 4 vCPUs (AMD EPYC).", "r²SCAN relaxation of the glass in the DFT code, 6 runs (97 atoms): 179 to 598 s each on 16 vCPUs (AMD EPYC).", "levels of the glass in the DFT code, once with HSE06 and twice with dielectric-dependent PBE0, 6 runs (97 atoms): 242 to 508 s each on 16 vCPUs (AMD EPYC, Intel Xeon).", "melt and quench of the insulator on the channel with PET-MAD, 10 runs (275 atoms): 954 to 1,276 s each on 16 vCPUs (AMD EPYC).", "r²SCAN relaxation of the stack in the DFT code, 10 runs (371 atoms): 289 to 751 s each on 16 vCPUs (Intel Xeon)."]}